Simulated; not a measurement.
{"formula": "Rb2LiCrS4", "space_group": "Fddd", "property": "magnetocrystalline anisotropy and orbital moments", "method": {"name": "r²SCAN with spin–orbit coupling, in the projected form, by second variation, summed by tetrahedra", "program": "dft", "known_error": "On 20 ferromagnetic metals in our tests, given their measured structures and orders, it had the measured easy direction for 16 and the anisotropy constant within a factor of two for 10, but another order can reverse its sign. r²SCAN has no unique form for spins that can tilt. On 60 random magnets with small cells, in the DFT code but with smearing, older PAW data and coarser k-meshes, the spin–orbit part in its multicollinear form, which we trust less, differed from the projected form's by a median of 21%, and had the other sign for 6. In the projected form, second variation came within 10% of self-consistent runs for 56 of the 58 of those that had both."}, "notes": ["The anisotropy is for 0 K, and includes the dipolar energy. We haven't tested the orbital moments against measurements.", "The remaining notes are on the crystal's structure and ground state.", "Without a U, r²SCAN+rVV10 can turn an insulating sulfide or selenide with moments into a metal, as r²SCAN did GaV₄S₈ in our tests, though most such metals had no gap in HSE06 either.", "r²SCAN+rVV10 can give a metal moments that are too large, or that the real one lacks, and can choose the wrong order."], "structure": {"origin_choice": 2, "cell": {"a": 5.665, "b": 12.78, "c": 23.276}, "sites": [["Rb", "16g", 0.125, 0.125, 0.3013], ["Li", "8a", 0.125, 0.125, 0.125], ["Cr", "8b", 0.125, 0.125, 0.625], ["S", "32h", 0.094, 0.2791, 0.8229]], "relaxed_in": "r²SCAN+rVV10", "starting_structure": "a calculated one from the Alexandria database"}, "values": {"anisotropy_constant_MJ_per_m3": 0.013, "anisotropy_energy_meV_per_magnetic_atom": 0.018, "easy_axis": "a", "hard_axis": "c", "direction_is_clear_of_the_k_point_error": true, "spin_magnetisation_T": 0.06, "orbital_moments_μB": {"spins along a": {"Cr": -0.014}, "spins along b": {"Cr": -0.013}}}, "ground_state": {"method": "r²SCAN+rVV10", "program": "dft", "energy_above_hull_meV_per_atom": 89, "magnetic_order": "ferromagnetic"}, "notes_on_the_results": {"notes": ["Spin–orbit coupling is added to the collinear state by second variation. In r²SCAN the spin moments within atomic spheres are Cr 1.10, S −0.04 μB.", "The easiest direction is a. Spins along b cost 0.0177 meV per magnetic atom more, and along c, the hardest, 0.0249. The barrier between the first two is K = 0.0135 MJ/m³, to within about 0.0003 from the k-points and how they are summed.", "In meV per magnetic atom, the energy along b less that along a is made of +0.0175 from spin–orbit coupling in second variation with smearing, −0.0002 from removing the smearing and +0.0005 from the dipolar fields between the atoms (without a sample's shape). Half the change in each element's spin–orbit energy is Rb −0.0007, Li +0.0000, Cr +0.0172, S +0.0009. That splits what two elements cause together equally between them, and would add up to the first part if second order were exact.", "Orbital moments are means over a site's atoms, projected on orthogonalised (Löwdin) atomic orbitals, in second variation, and positive where parallel to the atom's spin.", "The anisotropy field 2|K|/M would be 0.61 T and the hardness 2.35, but no field, magnetic hardness or energy product is given as a value where μ₀M is under 0.2 T.", "The dipolar part is summed over the spin density of the run without spin–orbit coupling. It leaves out each atom's field on itself, taking an atom to be all the points that lie nearest to it.", "In its projected form, r²SCAN sees the spin density only along the direction that is being tested, so a tilt of the spins away from that direction has no exchange field.", "The finest k-mesh has 960 points. The directions' energies are summed on it by tetrahedra, which have no smearing but converge more slowly with the k-mesh. The density, the spin and orbital moments and the elements' shares have a Gaussian smearing of 0.1 eV. The PAW data and the cutoff, of 528 eV, are the defaults of the DFT code."]}, "run_times": {"this_property": ["r²SCAN single point (16 atoms, 120 k-points, spin-polarised): 6.2 min on 4 vCPUs (Intel Xeon).", "NumPy and SciPy, dipolar sum over the spin density: 62 s on 4 vCPUs (Intel Xeon).", "r²SCAN single point with force-theorem magnetic anisotropy, continued from the converged state, 2 runs (16 atoms, 120 k-points, spin-polarised): 5.5 min and 25 min (960-point k-mesh for the non-self-consistent bands) on 4 vCPUs (Intel Xeon).", "Together these used 2.5 vCPU-hours."]}}